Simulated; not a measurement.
{"formula": "CoAs3", "space_group": "Im-3", "property": "relaxed structure and ground state", "method": {"name": "PBEsol", "program": "VASP 6.6.1", "in_general": "The crystal is relaxed with density functional theory in VASP, a plane-wave PAW code, using PBEsol, a GGA functional, with spin. DFT starts from a learned potential's guess (PET-MAD or PET-OMat) where that lies near the starting structure, and from the starting structure too where the guess goes far. A few collinear magnetic orders are tried wherever a moment survives, and the relaxation keeps the starting symmetry unless such an order lowers it. All this is at 0 K, for perfectly ordered crystals, without zero-point energy, spin–orbit coupling, a Hubbard U or long-range dispersion forces. VASP gives the energies, forces and stresses, and our own optimiser moves the atoms and the cell, with the stress corrected for the finite cutoff."}, "structure": {"cell": {"a": 8.152}, "sites": [["Co", "8c", 0.25, 0.25, 0.25], ["As", "24g", 0, 0.1523, 0.3408]], "relaxed_in": "PBEsol", "starting_structure": "a measured one from the Crystallography Open Database", "before_relaxation": {"space_group": "Im-3", "cell": {"a": 8.195}, "sites": [["Co", "8c", 0.25, 0.25, 0.25], ["As", "24g", 0, 0.1503, 0.3431]]}}, "values": {"volume_Å3_per_atom": 16.93, "density_g_per_cm3": 6.96, "formation_energy_eV_per_atom": -0.353, "band_gap_eV": 0.0, "magnetic_order": "none"}, "measured": ["Measured at an unlisted temperature: a = 8.195 Å (Mandel and Donohue, Acta Crystallographica B 27, 2288, 1971; COD 2106188). The relaxed volume is 1.6% smaller. In the measured cell, the relaxed fractional coordinates put every atom within 0.03 Å of its measured place."], "notes_on_the_results": {"notes": ["Relaxed CoAs₃: space group Im-3, 16 atoms in the primitive cell, 16.93 Å³ per atom, 6.96 g/cm³", "Neighbours: Co has 6 As at 2.31 Å [CoAs₆ octahedron, angles 85 to 95°]. As has 2 Co at 2.31 Å and 2 As at 2.48 and 2.59 Å.", "Formation energy: −0.353 eV per atom, from ferromagnetic hcp Co (space group P6_3/mmc) and grey As (space group R-3m).", "Magnetism: no moments. No lower state came from starting with parallel spins.", "Band gap (PBEsol): none, or under 0.05 eV, as the valence and conduction bands touch or nearly do. The density of states at the Fermi level, averaged over about 0.1 eV, is under 0.02 per eV per atom."]}, "run_times": {"this_calculation": ["VASP, PBEsol single point, 4 runs (16 atoms): from 46 s (5×5×5 k-mesh, light settings) to 2.0 min (5×5×5 k-mesh, spin-polarised, light settings) on 32 vCPUs, summing to 5.1 min.", "The learned potential PET-OMat, finite-difference Hessian to precondition DFT's relaxation (16 atoms): 9 s on 4 vCPUs (Intel Xeon).", "VASP, PBEsol relaxation (16 atoms, 5×5×5 k-mesh, 3 steps): 3.2 min on 32 vCPUs (Intel Xeon).", "VASP, PBEsol single point with band energies (16 atoms, 6×6×6 k-mesh, bands at 122 k-points): 7.8 min on 32 vCPUs (AMD EPYC).", "Together these used 8.6 vCPU-hours."]}}